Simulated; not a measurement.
{"property": "hyperfine couplings of a paramagnetic defect, as ESR and ENDOR would see them", "host": "α-Al₂O₃", "formula": "Al2O3", "defect": "C on a site of Al next to an interstitial O", "symbol": "C_Al–O_i", "charge": 2, "spin_S": "1/2", "method": "Every coupling is calculated by DFT, and not measured, in the plane-wave PAW program VASP 6.6.1 (a patched build), with the tensors as in Szász, Hornos, Marsman and Gali (Phys. Rev. B 88, 075202). Each is under its method's name: the screened hybrid HSE06; DD-PBE0, an unscreened hybrid with a share of 1/ε∞ = 0.322 of exact exchange (with ε∞ from r²SCAN in our DFT code); the meta-GGA r²SCAN; or the GGA PBEsol. With less exact exchange a trapped carrier tends to spread further. The cell has 190 sites, on r²SCAN's lattice from our DFT code, with the Γ point alone, a cutoff of 400 eV and the PAW files Al_GW, C and O. The starting structure and the spin came from an earlier search over sites, shapes and spins, in r²SCAN and HSE06 in our DFT code. HSE06 relaxed it at that spin, aiming at forces under 0.05 eV/Å. Each method was then made self-consistent at that one structure and spin, from HSE06's orbitals. The contact term includes VASP's perturbative term for the core's polarisation at C and O, which VASP finds with a GGA's potential in every method. It leaves out the frozen core's polarisation at Al. The calculation is scalar-relativistic, with no spin–orbit coupling, and so has no g shift and no orbital term. It has no vibrations either. Nuclear spins, moments and abundances are from EasySpin's table, after Stone (IAEA INDC(NDS)-0658 and 0650).", "lab_check": "For nuclei other than transition-metal guests' own, the method passed its check against 73 measured couplings of 45 centres: HSE06's median error in a coupling's size was 7%, with 65 within 30%. DD-PBE0's was 7%, r²SCAN's 10% and PBEsol's 19%. HSE06's median error in 16 measured quadrupole couplings' sizes was 8%, and 58 of 71 centres had the point group of their source's model. Signs weren't checked, and many of the measured values were read from abstracts or from others' tables. Another 8 measured centres have no finished calculation.", "known_error": "In tests in HSE06 on a few centres, the largest coupling of the atom with the most spin changed by up to 7% in a cell twice as large (5 centres, in SiC, AlN, Si₃N₄ and HfO₂), by up to 3% with a higher cutoff and finer grids (9 centres), and by under 1% when relaxed further (10). In the first two of those tests, weaker couplings changed by up to 11% and 6%. All of those were at the Γ point. For five more centres in smaller cells of InGaZnO₄, In₂O₃ and ZnO, three of them at a mean-value point, the higher cutoff and finer grids changed none by over 4%. In narrower gaps the spin reaches further, and the errors are larger: for Se⁺ in Si, in PBEsol, 512 sites on a mesh changed the nearest Si's coupling by about 20%, and a weaker one by over a factor of two. Each PAW file was tested on a few small radicals or free ions, against all-electron X2C in PySCF in the same functional, with the coupling's operator by our own code. Each isotope below has VASP's error in a for the worst test with s-like spin, and for the worst with pure p or d spin, whose a comes from polarisation alone, where there was such a test. Those errors are percentages of the all-electron HSE06 value, and a positive one lies on the side away from zero. With p or d spin, much of r²SCAN's and PBEsol's difference from HSE06 in a is this error in the core's treatment, so b and the atoms' spins compare the functionals more fairly. The field gradients weren't tested in that way. Quadrupole couplings of B, Zn, Ga, Ge and In may be somewhat off. Searching 61 defects again, with three times the random moves, found a lower state at 7 of their 183 stable charges (4%).", "definitions": "Couplings are for H = S·A·I, with the state's whole spin S, and include the sign of the isotope's magnetic moment. The isotropic part a is the contact term. The axial part b is half of the dipolar principal value of largest size, so an axial tensor has a + 2b along its axis and a − b across it. At g = 2, 28.0 MHz splits a line by 1 mT. Vzz is the electric field gradient's principal value of largest size, and η is |Vxx − Vyy|/|Vzz|. In the methods other than HSE06, b and Vzz are from the principal values whose axes lie nearest to HSE06's. An atom's spin is the net spin, in electrons, of all the space that is nearer to it than to any other atom, so a vacancy's is shared among its neighbours. The parts by angular momentum are those within its PAW sphere, which misses much of a diffuse orbital and can take in some of a neighbour's. Places are in Å from the defect's middle. They and the axes are in the Cartesian frame of the primitive cell below. A small v is a vacancy.", "notes": ["The quadrupole coupling of Al may be somewhat too small, through its PAW file."], "structure_in_HSE06": {"in_words": "One O lies 0.77 Å from a 6-fold site of Al, with 1 O at 1.40 Å and 1 C at 1.41 Å. One C lies 0.84 Å from a 6-fold site of Al, with 4 O at 1.37 to 1.41 Å. Those two atoms are 1.41 Å apart. Of the host's other atoms, these have drawn apart: Al–O from 1.86 to 2.44 Å.", "atoms_as_element_x_y_z_spin": ["O -0.54 0.04 0.45 0.08", "C 0.54 -0.04 -0.45 0.00", "O 1.61 -0.16 0.38 0.01", "O 0.56 1.03 -1.34 0.00", "O 0.54 -1.18 -1.26 0.00", "O -1.07 1.34 0.57 0.03", "O -1.33 -1.87 0.63 0.76", "Al 2.31 -1.65 -0.67 0.00", "O -1.78 -0.24 -1.72 0.00"]}, "spin_on_all_atoms_by_element": {"HSE06": {"Al": -0.01, "C": 0.0, "O": 1.01}, "DD-PBE0": {"Al": -0.01, "C": 0.0, "O": 1.01}, "r²SCAN": {"Al": -0.01, "C": 0.0, "O": 1.01}, "PBEsol": {"Al": 0.0, "C": 0.0, "O": 1.0}}, "isotopes": {"¹⁷O": {"I": "5/2", "γ/2π_MHz/T": -5.774, "Q_barn": -0.0256, "natural_abundance_percent": 0.038, "tests_on_radicals": {"with s-like spin": {"all_electron_a_in_HSE06_MHz": -275, "VASP's_error_percent": {"HSE06": 3, "r²SCAN": 15, "PBEsol": 6}}, "with pure p spin": {"all_electron_a_in_HSE06_MHz": -58.8, "VASP's_error_percent": {"HSE06": 5, "r²SCAN": 69, "PBEsol": 19}}, "VASP's_error_in_b_in_HSE06_percent": 2}}, "¹³C": {"I": "1/2", "γ/2π_MHz/T": 10.708, "natural_abundance_percent": 1.07, "tests_on_radicals": {"with s-like spin": {"all_electron_a_in_HSE06_MHz": 288, "VASP's_error_percent": {"HSE06": 1, "r²SCAN": 9, "PBEsol": 5}}, "with pure p spin": {"all_electron_a_in_HSE06_MHz": 83.2, "VASP's_error_percent": {"HSE06": 5, "r²SCAN": 40, "PBEsol": 19}}, "VASP's_error_in_b_in_HSE06_percent": 3}}, "²⁷Al": {"I": "5/2", "γ/2π_MHz/T": 11.103, "Q_barn": 0.1466, "natural_abundance_percent": 100.0, "tests_on_radicals": {"with s-like spin": {"all_electron_a_in_HSE06_MHz": 640, "VASP's_error_percent": {"HSE06": -1, "r²SCAN": -5, "PBEsol": 0}}, "with pure p spin": {"all_electron_a_in_HSE06_MHz": -118, "VASP's_error_percent": {"HSE06": 4, "r²SCAN": 11, "PBEsol": -4}}, "VASP's_error_in_b_in_HSE06_percent": 0}}}, "about_the_shells": "No symmetry was imposed on the runs. The approximate point group has those of the crystal's operations that keep the nearby atoms within 0.07 Å (0.2 Å in a flexible network, if its bonds match), and the main spins and their couplings within 15%, in HSE06 or on a mesh if one was run. Spins and tensors are averaged over it, since the supercell and its k-point often have less symmetry than the defect. Where they split like nuclei by more than that, the group found is too low. A shell is the nuclei of one element that lie about as far from the defect's middle and whose principal values match within about 5% of the largest, by symmetry or by chance. Its values are their mean, and its place, neighbours and axis are those of one of them. Only the defect's own atoms, those with the most spin and the most strongly coupled are given, and none that lies nearly as close to the defect's image in the next cell. The values are for one frozen structure, whose spin can be gathered on fewer atoms than ESR finds. A real centre that hops or tunnels between like distortions shows their average, and one on another of the host's sites may differ.", "approximate_point_group": "C1", "shells": [{"nucleus": "¹⁷O", "count": 1, "role": "the defect's own", "place_Å": "-0.54 0.04 0.45", "from_the_nearest_atom_with_the_most_spin_Å": 2.08, "neighbours": "1 O at 1.40 Å and 1 C at 1.41 Å", "spin_on_each_atom": {"HSE06": 0.085, "DD-PBE0": 0.075, "r²SCAN": 0.102, "PBEsol": 0.135}, "spin_in_its_sphere_in_HSE06": {"s": 0.017, "p": 0.066}, "isotropic_a_MHz": {"HSE06": -155, "DD-PBE0": -155, "r²SCAN": -155, "PBEsol": -143}, "core's_part_of_a_in_HSE06_MHz": 8.83, "axial_b_MHz": {"HSE06": -14.6, "DD-PBE0": -13.1, "r²SCAN": -17.5, "PBEsol": -22.2}, "principal_values_in_HSE06_MHz": [-184, -143, -139], "axis_of_b_in_HSE06": "0.82 0.57 -0.07", "quadrupole_coupling_eQVzz/h_MHz": {"HSE06": 17.7, "DD-PBE0": 17.9, "r²SCAN": 17.4, "PBEsol": 16.1}, "η_in_HSE06": 0.97}, {"nucleus": "¹³C", "count": 1, "role": "the defect's own", "place_Å": "0.54 -0.04 -0.45", "from_the_nearest_atom_with_the_most_spin_Å": 2.83, "neighbours": "4 O at 1.37 to 1.41 Å", "spin_on_each_atom": {"HSE06": 0.001, "DD-PBE0": 0.001, "r²SCAN": 0.001, "PBEsol": 0.002}, "spin_in_its_sphere_in_HSE06": {"p": 0.001}, "isotropic_a_MHz": {"HSE06": -3.06, "DD-PBE0": -3.12, "r²SCAN": -3.92, "PBEsol": -3.7}, "core's_part_of_a_in_HSE06_MHz": -0.22, "axial_b_MHz": {"HSE06": 0.99, "DD-PBE0": 0.94, "r²SCAN": 1.03, "PBEsol": 1.17}, "principal_values_in_HSE06_MHz": [-4.65, -3.46, -1.07], "axis_of_b_in_HSE06": "0.78 0.21 -0.59"}, {"nucleus": "¹⁷O", "count": 1, "role": "the one with the most spin in HSE06", "place_Å": "-1.33 -1.87 0.63", "neighbours": "3 Al at 1.86 to 1.93 Å and 1 O at 2.08 Å", "spin_on_each_atom": {"HSE06": 0.756, "DD-PBE0": 0.787, "r²SCAN": 0.699, "PBEsol": 0.592}, "spin_in_its_sphere_in_HSE06": {"s": 0.013, "p": 0.641}, "isotropic_a_MHz": {"HSE06": -66.0, "DD-PBE0": -72.9, "r²SCAN": -106, "PBEsol": -37.4}, "core's_part_of_a_in_HSE06_MHz": 103, "axial_b_MHz": {"HSE06": -123, "DD-PBE0": -127, "r²SCAN": -115, "PBEsol": -95.6}, "principal_values_in_HSE06_MHz": [-312, 57.1, 56.7], "axis_of_b_in_HSE06": "0.52 0.85 0.01", "quadrupole_coupling_eQVzz/h_MHz": {"HSE06": -12.0, "DD-PBE0": -12.6, "r²SCAN": -10.8, "PBEsol": -8.46}, "η_in_HSE06": 0.24}, {"nucleus": "¹⁷O", "count": 1, "place_Å": "-3.37 -2.88 0.63", "from_the_nearest_atom_with_the_most_spin_Å": 2.27, "neighbours": "4 Al at 1.84 to 2.10 Å", "spin_on_each_atom": {"HSE06": 0.086, "DD-PBE0": 0.079, "r²SCAN": 0.096, "PBEsol": 0.105}, "spin_in_its_sphere_in_HSE06": {"s": 0.004, "p": 0.076}, "isotropic_a_MHz": {"HSE06": -25.9, "DD-PBE0": -27.7, "r²SCAN": -28.1, "PBEsol": -17.6}, "core's_part_of_a_in_HSE06_MHz": 12.4, "axial_b_MHz": {"HSE06": -15.5, "DD-PBE0": -14.4, "r²SCAN": -16.8, "PBEsol": -17.3}, "principal_values_in_HSE06_MHz": [-56.9, -10.5, -10.4], "axis_of_b_in_HSE06": "0.92 0.39 0.10", "quadrupole_coupling_eQVzz/h_MHz": {"HSE06": 2.62, "DD-PBE0": 2.57, "r²SCAN": 2.56, "PBEsol": 2.55}, "η_in_HSE06": 0.43}, {"nucleus": "²⁷Al", "count": 1, "place_Å": "-0.20 -3.04 1.53", "from_the_nearest_atom_with_the_most_spin_Å": 1.86, "neighbours": "6 O at 1.85 to 1.99 Å", "spin_on_each_atom": {"HSE06": -0.003, "DD-PBE0": -0.003, "r²SCAN": -0.004, "PBEsol": -0.001}, "spin_in_its_sphere_in_HSE06": {"s": -0.002, "p": -0.004, "d": 0.001}, "isotropic_a_MHz": {"HSE06": -19.6, "DD-PBE0": -20.3, "r²SCAN": -19.4, "PBEsol": -15.9}, "axial_b_MHz": {"HSE06": 1.5, "DD-PBE0": 1.53, "r²SCAN": 1.28, "PBEsol": 1.22}, "principal_values_in_HSE06_MHz": [-21.2, -21.1, -16.6], "axis_of_b_in_HSE06": "0.70 -0.56 0.44", "quadrupole_coupling_eQVzz/h_MHz": {"HSE06": 2.81, "DD-PBE0": 2.76, "r²SCAN": 2.84, "PBEsol": 3.09}, "η_in_HSE06": 0.83}, {"nucleus": "²⁷Al", "count": 1, "place_Å": "-2.67 -1.63 1.99", "from_the_nearest_atom_with_the_most_spin_Å": 1.92, "neighbours": "6 O at 1.82 to 2.00 Å", "spin_on_each_atom": {"HSE06": -0.006, "DD-PBE0": -0.006, "r²SCAN": -0.006, "PBEsol": -0.004}, "spin_in_its_sphere_in_HSE06": {"s": -0.002, "p": -0.004, "d": -0.001}, "isotropic_a_MHz": {"HSE06": -18.5, "DD-PBE0": -19.1, "r²SCAN": -16.8, "PBEsol": -14.5}, "axial_b_MHz": {"HSE06": 0.99, "DD-PBE0": 1.04, "r²SCAN": 0.8, "PBEsol": 0.68}, "principal_values_in_HSE06_MHz": [-19.6, -19.4, -16.5], "axis_of_b_in_HSE06": "0.74 -0.10 -0.66", "quadrupole_coupling_eQVzz/h_MHz": {"HSE06": -3.44, "DD-PBE0": -3.34, "r²SCAN": -3.57, "PBEsol": -4.03}, "η_in_HSE06": 0.95}, {"nucleus": "¹⁷O", "count": 1, "place_Å": "-1.07 1.34 0.57", "from_the_nearest_atom_with_the_most_spin_Å": 3.22, "neighbours": "1 O at 1.40 Å and 3 Al at 1.93 to 2.09 Å", "spin_on_each_atom": {"HSE06": 0.026, "DD-PBE0": 0.025, "r²SCAN": 0.031, "PBEsol": 0.039}, "spin_in_its_sphere_in_HSE06": {"s": 0.001, "p": 0.023}, "isotropic_a_MHz": {"HSE06": -3.96, "DD-PBE0": -3.69, "r²SCAN": -7.73, "PBEsol": -6.1}, "core's_part_of_a_in_HSE06_MHz": 3.98, "axial_b_MHz": {"HSE06": -7.09, "DD-PBE0": -6.63, "r²SCAN": -8.5, "PBEsol": -9.19}, "principal_values_in_HSE06_MHz": [-18.1, 5.03, 1.24], "axis_of_b_in_HSE06": "0.28 0.96 0.08", "quadrupole_coupling_eQVzz/h_MHz": {"HSE06": -18.3, "DD-PBE0": -18.5, "r²SCAN": -18.1, "PBEsol": -17.1}, "η_in_HSE06": 0.24}, {"nucleus": "²⁷Al", "count": 1, "place_Å": "-2.61 -1.52 -0.78", "from_the_nearest_atom_with_the_most_spin_Å": 1.93, "neighbours": "6 O at 1.79 to 2.10 Å", "spin_on_each_atom": {"HSE06": -0.006, "DD-PBE0": -0.006, "r²SCAN": -0.006, "PBEsol": -0.004}, "spin_in_its_sphere_in_HSE06": {"s": -0.002, "p": -0.003, "d": -0.001}, "isotropic_a_MHz": {"HSE06": -14.2, "DD-PBE0": -14.6, "r²SCAN": -13.5, "PBEsol": -12.7}, "axial_b_MHz": {"HSE06": 0.99, "DD-PBE0": 1.03, "r²SCAN": 0.83, "PBEsol": 0.73}, "principal_values_in_HSE06_MHz": [-15.3, -15.1, -12.2], "axis_of_b_in_HSE06": "0.64 -0.16 0.75", "quadrupole_coupling_eQVzz/h_MHz": {"HSE06": 3.05, "DD-PBE0": 3.1, "r²SCAN": 2.92, "PBEsol": 2.96}, "η_in_HSE06": 0.55}], "agreement_between_methods": {"about": "Each is against HSE06. The overlap is 1 − Σ|s − s′|/Σ(|s| + |s′|) over all atoms, and is 1 where their spins are the same. The counts and the mean are over the shells above that have a principal value of 5 MHz or more in HSE06, and the mean is of the changes' sizes, in the principal value whose axis lies nearest to that of HSE06's largest.", "DD-PBE0": {"overlap_of_the_atoms'_spins": 0.97, "shells_with_the_same_sign_of_a": "7 of 7", "same_strongest_shell": true, "mean_change_in_the_largest_principal_value_percent": 3}, "r²SCAN": {"overlap_of_the_atoms'_spins": 0.94, "shells_with_the_same_sign_of_a": "7 of 7", "same_strongest_shell": true, "mean_change_in_the_largest_principal_value_percent": 10}, "PBEsol": {"overlap_of_the_atoms'_spins": 0.84, "shells_with_the_same_sign_of_a": "7 of 7", "same_strongest_shell": true, "mean_change_in_the_largest_principal_value_percent": 18}}, "host_crystal": {"space_group": "R-3c", "primitive_cell_Å": ["-4.7596 0.0000 0.0000", "2.3798 -4.1219 0.0000", "-2.3798 1.3740 4.3321"], "supercell_matrix": [[-2, -3, -1], [0, 2, -1], [3, 0, -1]], "nearest_image_Å": 12.7}, "run_times": ["a rough start in PBEsol or PBEsol+U, an HSE06 relaxation, and the couplings in HSE06 and then in the three other methods, in VASP (191 atoms): 5,691 s on 16 vCPUs (Intel Xeon)."]}